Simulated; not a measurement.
{"formula": "FeN", "space_group": "F-43m", "property": "orbital make-up of the electronic states", "method": {"name": "r²SCAN, with Löwdin's projections of the states", "program": "our DFT code", "known_error": "In our tests on 61 crystals, our DFT code and VASP agreed within 0.05 eV on a centre and 1 point on a share nine times in ten, but another choice of orbitals often changes a share by 10 to 60% of itself, and typically moves a centre by 0.1 eV, or by 0.3 for an early metal's d and 0.7 for a metal's p."}, "notes": ["Our DFT code projects the states on free atoms' orbitals, made orthogonal by Löwdin's method, and our own script averages over energy, so counts and shares are approximate.", "A shell's centre is the mean energy of the middle 80% of its filled states, over all its element's atoms, and its marks are the means around their 10% and 90% points. Its count includes its share of the bonds, so a formally empty shell has one too.", "What a shell has below the lowest energy that is counted, as in the 2s bands of N, O and F, is left out, so its count can be short.", "Energies are from the valence-band top, and states are counted down to −12 eV. A shell may have gaps between its marks, so its centre is a mean and needn't be a level. Weight in a distant band can pull a mark far out, and the centre too.", "The shares of the highest filled and the lowest empty state are means over any states that are degenerate with them. Those within 0.3 eV can differ, since a flatter band nearby can outweigh that state.", "The rest of the states lies in shells that aren't named, such as most elements' outer s, or in no orbital, as between the atoms. Most metals' empty p shells aren't projected on, so their neighbours' counts and shares take in part of that weight.", "The remaining notes are on the crystal's structure and ground state.", "r²SCAN can choose the wrong magnetic order, or give one to a crystal that really has none."], "caution": "The crystal's structure or ground state is in some doubt; see the notes after the results.", "structure": {"cell": {"a": 4.44}, "sites": [["Fe", "4a", 0, 0, 0], ["N", "4c", 0.25, 0.25, 0.25]], "relaxed_in": "r²SCAN", "starting_structure": "a measured one from the Crystallography Open Database"}, "values": {"filled_shells": {"Fe 3d": {"electrons_per_atom": 6.1, "centre_eV": -3.96, "lower_mark_eV": -6.2, "upper_mark_eV": -1.1}, "N 2p": {"electrons_per_atom": 4.4, "centre_eV": -4.27, "lower_mark_eV": -6.4, "upper_mark_eV": -1.0}}, "shares_within_0.3_eV_of_the_valence_band_top_percent": {"Fe 3d": 48, "N 2p": 48, "the rest": 4}, "shares_within_0.3_eV_of_the_conduction_band_bottom_percent": {"Fe 3d": 87, "N 2p": 3, "the rest": 9}, "shares_of_the_highest_filled_state_percent": {"N 2p": 52, "Fe 3d": 44, "the rest": 4}, "shares_of_the_lowest_empty_state_percent": {"Fe 3d": 90, "the rest": 10}}, "ground_state": {"method": "r²SCAN", "program": "our DFT code", "energy_above_hull_meV_per_atom": 0, "magnetic_order": "antiferromagnetic"}, "notes_on_the_results": {"notes": ["The remaining notes are on the crystal's structure and ground state.", "Its volume ends 10% larger than in the measured structure from which it began, which is beyond the usual error.", "Calculated moments can open a gap as narrow as this crystal's in one that is really a metal, as r²SCAN's do in TaSe₂, though a real gap may also be wider."]}, "run_times": {"this_property": ["Our DFT code, r²SCAN single point with density of states (8 atoms, 8×8×8 k-mesh, 14×14×14 k-mesh for the density of states, spin-polarised): 15 s on 16 vCPUs (AMD EPYC)."]}}